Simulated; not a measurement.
{"formula": "Ag2BiCuF8", "space_group": "P-1", "property": "relaxed structure and formation energy", "method": {"name": "r²SCAN", "program": "dft", "known_error": "On oxides and halides in our tests, it missed measured formation enthalpies by 0.07 eV per atom and volumes by 1% on average. Its competing phases and elements may have used any of our builds. Put on one zero, their energies agreed within 0.13 meV per atom in nine of ten, but about one magnetic run in fifty ended in another state."}, "notes": ["A learned potential took the relaxation's first steps, and DFT finished it. No distortion of lower symmetry was looked for, except any that an order of spins or orbitals brings, so the crystal may be unstable against one.", "The values with spin–orbit coupling rest on a further run, with no atom moved and the spins started along c. All the others leave it out. In our tests on four compounds of Pb, formation energies lay 0.12 eV per atom below measured enthalpies on average without the coupling, and 0.03 below with it.", "The hull is built from a list of measured and predicted phases of these elements, in the same method. Most of those were relaxed by a learned potential and then loosely by DFT, which in a few left the potential's cell as it was.", "In our tests the cohesive energies of 22 transition metals missed by 0.4 eV per atom on average, and a compound carries its elements' errors in proportion.", "Without spin–orbit coupling, which lowers free atoms of Tl, Pb, Bi and Po, the cohesive energy is too high.", "The states at the Fermi level are averaged over about 0.1 eV.", "A label such as F1 counts that element's sites, in the structure's order.", "The formation energy is relative to fcc Ag, rhombohedral Bi, fcc Cu and F₂ molecules.", "Our list of phases has no other structure of this formula, so none was compared.", "Without a U, r²SCAN can turn an insulating oxide or halide with moments into a metal.", "r²SCAN can give a metal moments that are too large, or that the real one lacks, and can choose the wrong order."], "values": {"formation_energy_eV_per_atom": -1.812, "energy_above_hull_meV_per_atom": 59, "cohesive_energy_eV_per_atom": 3.39, "band_gap_eV": 0.0, "states_at_fermi_level_per_eV_per_atom": 0.4, "unenhanced_sommerfeld_coefficient_mJ_per_K2_per_mol_of_atoms": 0.94, "density_g_per_cm3": 6.3, "volume_Å3_per_atom": 14.07, "magnetic_order": "ferrimagnetic", "kind_of_order_is_decided_in_this_method": true, "net_moment_μB_per_formula_unit": 0.0, "formation_energy_with_spin_orbit_eV_per_atom": -1.762, "band_gap_with_spin_orbit_eV": 0.0, "states_at_fermi_level_with_spin_orbit_per_eV_per_atom": 0.4, "dimensions_of_bonding": 3, "is_polar": false, "nearest_neighbours_Å": {"Cu–F": 1.87, "Ag–F": 2.22, "Bi–F": 2.3}, "neighbours": {"Ag": "8 F at 2.22 to 2.91 Å", "Bi": "8 F at 2.30 to 2.47 Å [BiF₈ cube]", "Cu": "4 F (2 at 1.87 and 2 at 1.91 Å) [CuF₄ square, angles 86 to 94°]", "F1": "1 Cu at 1.87 Å, 1 Bi at 2.39 Å and 2 Ag at 2.60 and 2.83 Å", "F2": "2 Ag at 2.29 and 2.31 Å and 1 Bi at 2.30 Å", "F3": "1 Cu at 1.91 Å and 2 Ag at 2.22 and 2.49 Å", "F4": "2 Ag at 2.23 and 2.91 Å and 2 Bi at 2.32 and 2.47 Å"}, "shortest_distances_of_other_pairs_Å": {"Ag–Ag": 3.66, "Ag–Cu": 3.7, "Ag–Bi": 3.83, "Bi–Cu": 3.94}, "lowest_mixture_of_other_formulas": [{"formula": "AgBi4F13", "space_group": "I-4", "share_of_atoms": 0.375, "formation_energy_eV_per_atom": -2.462, "structure_is_by_analogy": true}, {"formula": "Ag3CuF6", "space_group": "P2_1/c", "share_of_atoms": 0.312, "formation_energy_eV_per_atom": -1.444, "structure_is_from": "OQMD"}, {"formula": "Ag3CuF8", "space_group": "R-3m", "share_of_atoms": 0.208, "formation_energy_eV_per_atom": -1.467, "structure_is_by_analogy": true}, {"formula": "CuF2", "space_group": "P2_1/c", "share_of_atoms": 0.104, "formation_energy_eV_per_atom": -1.833, "structure_is_from": "the Materials Project"}], "energy_above_that_mixture_meV_per_atom": 59}, "structure": {"cell": {"a": 4.029, "b": 5.328, "c": 7.884, "alpha": 88.14, "beta": 89.55, "gamma": 86.7}, "sites": [["Ag", "2i", 0.4726, 0.4872, 0.2689], ["Bi", "1a", 0, 0, 0], ["Cu", "1b", 0, 0, 0.5], ["F", "2i", 0.0378, 0.1451, 0.2822], ["F", "2i", 0.036, 0.3396, 0.8147], ["F", "2i", 0.3686, 0.7637, 0.4693], ["F", "2i", 0.4965, 0.7717, 0.9479]], "relaxed_in": "r²SCAN", "before_relaxation": {"source": "a calculated one from the Alexandria database", "space_group": "P-1", "cell": {"a": 4.083, "b": 5.475, "c": 7.985, "alpha": 87.66, "beta": 89.33, "gamma": 86.73}, "sites": [["Ag", "2i", 0.4749, 0.4874, 0.2672], ["Bi", "1a", 0, 0, 0], ["Cu", "1b", 0, 0, 0.5], ["F", "2i", 0.0344, 0.1415, 0.2827], ["F", "2i", 0.0356, 0.338, 0.8188], ["F", "2i", 0.3533, 0.7639, 0.4649], ["F", "2i", 0.496, 0.7805, 0.945]]}}, "notes_on_the_results": {"notes": ["Through its 8 F, Ag shares edges with 4 Ag, 4 Bi and 1 Cu, and corners with 2 Cu. Through its 8 F, Bi shares edges with 8 Ag and 2 Bi, and corners with 2 Cu. Through its 4 F, Cu shares edges with 2 Ag, and corners with 4 Ag and 2 Bi.", "Its Fermi level lies about 0.3 eV below a gap of about 1.1 eV, with 1 hole between them for every 12 atoms."]}, "run_times": {"relaxation_and_ground_state": ["The learned potential PET-MAD, first guess at the structure, which DFT may not use (12 atoms): 18 s on 4 vCPUs (AMD EPYC).", "r²SCAN single point (12 atoms, 48 k-points, spin-polarised): 19 s on 4 vCPUs (AMD EPYC).", "r²SCAN single point, 23 runs: from 8 s (12 atoms, 168 k-points, light settings) to 61 s (24 atoms, 280 k-points, spin-polarised) on 16 vCPUs (AMD EPYC), summing to 8.0 min.", "r²SCAN relaxation (12 atoms, 224 k-points, spin-polarised, 9 steps): 45 s on 16 vCPUs (AMD EPYC).", "r²SCAN single point (12 atoms, 168 k-points, spin-polarised, light settings): 48 s on 16 vCPUs (AMD EPYC).", "r²SCAN single point with band energies, 3 runs (12 atoms, 560 k-points, spin-polarised): from 36 s (bands at 15 k-points) to 73 s (bands at 665 k-points) on 16 vCPUs (AMD EPYC), summing to 2.7 min.", "r²SCAN single point with density of states (12 atoms, 108 k-points, 864-point k-mesh for the density of states, spin-polarised): 18 s on 16 vCPUs (AMD EPYC).", "r²SCAN+SOC single point with density of states (12 atoms, 108 k-points, 864-point k-mesh for the density of states): 4.7 min on 16 vCPUs (AMD EPYC).", "Together these used 4.6 vCPU-hours."]}}